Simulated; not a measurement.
{"formula": "CaY2Rh9", "space_group": "R-3m", "property": "optical response and colour of a metal", "method": {"name": "r²SCAN", "program": "dft", "known_error": "In our tests on 21 metals, its reflectance near 633 nm missed the measured one by 4 percentage points in the median, but by 19 to 28 in copper, TiN and AuAl₂, and in an earlier test by 38 in VN."}, "notes": ["The spectrum is that of independent particles, without local fields or spin–orbit coupling. The free electrons' damping isn't calculated, but taken as 0.1 eV. The transitions between bands are smeared by 0.1 eV, and their lifetimes, which would smooth peaks and dips, are left out.", "A reflectance is a flat surface's at normal incidence, and the colour is that of its mirror reflection in daylight. They and ε are means over polarisations. The film is free-standing and has that mean ε, and the sunlight is AM1.5G. The sphere is far smaller than the wavelength, and a value for a range is a mean over photon energy.", "The lowest plasmon is taken as the first energy at which ε₁ rises through zero with an ε₂ under 2, or under 5 if that zero is sharp. The strongest peak of energy loss can lie far higher. Over 8 eV ε₁ often grazes zero, so the plasmon can be many eV wide, and another zero could have counted. Its energy hasn't been tested against measurement."], "structure": {"cell": {"a": 5.242, "c": 25.949}, "sites": [["Ca", "3a", 0, 0, 0], ["Y", "6c", 0, 0, 0.1378], ["Rh", "3b", 0, 0, 0.5], ["Rh", "6c", 0, 0, 0.3325], ["Rh", "18h", 0.1671, 0.8329, 0.251]], "relaxed_in": "r²SCAN", "starting_structure": "a calculated one from the Alexandria database"}, "values": {"unscreened_plasma_energy_of_free_electrons_eV": 3.68, "least_unscreened_plasma_energy_over_polarisations_eV": 3.0, "polarisation_of_plasmon_and_onset": "across c", "lowest_plasmon_eV": 9.93, "interband_onset_eV": null, "reflectance_percent": {"450 nm": 60, "550 nm": 65, "633 nm": 68, "650 nm": 68}, "permittivity_at_633_nm": {"ε1": -13, "ε2": 29}, "interband_ε2": {"0.5 eV": 99, "0.75 eV": 71, "1 eV": 55, "1.25 eV": 47, "1.5 eV": 40, "2 eV": 27, "3 eV": 15, "5 eV": 6.0}, "plasmonic_quality_−ε1/ε2_at_633_nm": 0.45, "colour_CIELAB": {"L*": 85, "a*": 0, "b*": 4, "C*": 4}, "sunlight_absorbed_by_an_opaque_piece_percent": 32, "daylight_through_a_10_nm_film_percent": 17, "width_of_hyperbolic_range_eV": 0.0, "absorption_of_a_small_sphere_in_water_um2_per_um3": {"400 to 700 nm": 13, "700 to 1350 nm": 3.4}, "mean_interband_ε2_from_800_to_2500_nm": 59}, "ground_state": {"method": "r²SCAN", "program": "dft", "energy_above_hull_meV_per_atom": 14, "magnetic_order": "none"}, "notes_on_the_results": {"notes": ["The free electrons' plasma energy is 3.68 eV (4.0 across c and 3.0 along c). The plasmon is given for light polarised across c, where the crystal conducts best. With the transitions between bands, the lowest plasmon lies at 9.93 eV, where that polarisation's ε₁ rises through zero and ε₂, with the free electrons' part, is 1.0.", "For light polarised across c, the ε₂ of the transitions between bands is already over 1 at 0.3 eV, the lowest energy that is looked at, so no onset is given. A clear window, in which it stays under 1 just above the plasmon, is looked for only where the plasmon lies under 5 eV.", "At 633 nm, depending on the polarisation, it reflects 65% across c and 73% along c, a contrast of 7 points by the unrounded values.", "The absorption of a small sphere of it in water has no strong, clear peak between 0.5 and 5 eV, but rises to 88 μm² per μm³ by 5 eV. The sphere's plasmon needs ε₁ near −3.5 and a small ε₂.", "From 0.83 eV to 1.16 eV, ε₁ is negative for one polarisation and positive for another. But to count as hyperbolic it has to be larger in size than ε₂ in both, and no such range is 0.05 eV wide. Within that stretch it comes nearest at 0.96 eV, where ε is −21 + 54i across c and 11 + 65i along c."]}, "run_times": {"this_property": ["r²SCAN single point with independent-particle optics (12 atoms, 338 k-points, 169-point k-mesh for the optics, 215 bands, k·p interpolation between the k-points): 3.0 min on 4 vCPUs (Intel Xeon)."]}}